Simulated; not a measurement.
{"formula": "Tl2PtBrCl3", "space_group": "Amm2", "property": "refractive index and optical absorption", "method": {"name": "r²SCAN+rVV10 by independent particles, moved to HSE06's gap, without excitons, local fields, phonons or spin–orbit coupling", "program": "dft", "known_error": "In our tests on 54 crystals with direct gaps over 1.2 eV, it missed the refractive index measured below the gap by 3% on average, while Abbe numbers were about a quarter too high, and absorption near the edge was often only half the measured."}, "notes": ["If p, d or f levels of Tl and Pt form a band edge, spin–orbit coupling mixes them, which can brighten a weak or forbidden transition, though not one that parity forbids, and can shrink the spread between polarisations.", "The onsets share the error of HSE06's gap. We have no test on such crystals, and in our tests on nine compounds of Pd, Pt or Ir without moments, none an oxide, fluoride or chloride, HSE06 missed the measured gap by 0.3 eV on average, either way.", "In our tests on five halides of Tl or Pb, HSE06's gap with the coupling was 0.4 to 1.0 eV narrower than the measured one.", "Coordinates of k are in the reciprocal axes of the conventional cell.", "The remaining notes are on the crystal's structure and ground state.", "In our tests on compounds of Rh, Ir, Pd, Pt or Au with oxygen or a halogen, the gap in r²SCAN+rVV10 was typically 30 to 50% narrower than HSE06's, which may itself be too wide."], "caution": "Some of these results are doubtful; see the notes after them.", "values": {"refractive_index_at_long_wavelengths": 2.03, "electronic_permittivity": 4.11, "refractive_index_at_589_nm": 2.09, "refractive_index_at_589_nm_by_polarisation": {"along a": 2.01, "along b": 2.13, "along c": 2.12}, "birefringence_at_long_wavelengths": 0.104, "birefringence_at_589_nm": 0.113, "abbe_number": null, "onset_of_direct_absorption_at_1_per_μm_eV": 4.44, "onset_above_band_gap_eV": 2.2, "onset_of_direct_absorption_at_10_per_μm_eV": 5.05, "direct_absorption_at_589_nm_per_μm": 0, "efficiency_of_an_ideal_solar_cell_0.5_μm_thick_by_direct_absorption_percent": 0.5}, "structure": {"cell": {"a": 4.213, "b": 10.264, "c": 9.819}, "sites": [["Tl", "4d", 0, 0.2422, 0], ["Pt", "2b", 0.5, 0, 0.251], ["Br", "2b", 0.5, 0, 0.4992], ["Cl", "2b", 0.5, 0, 0.0144], ["Cl", "4e", 0.5, 0.2249, 0.2503]], "relaxed_in": "r²SCAN+rVV10", "starting_structure": "a calculated one, made by putting other elements into a structure from the Materials Project or the Crystallography Open Database and relaxing it with the learned potential PET-OMat"}, "ground_state": {"method": "r²SCAN+rVV10", "program": "dft", "energy_above_hull_meV_per_atom": 44, "magnetic_order": "none"}, "notes_on_the_results": {"notes": ["Every transition is moved up by 1.11 eV, which makes the least direct gap 3.05 eV, as in HSE06. The band gap in HSE06 is 2.24 eV, and without phonons nothing is absorbed between the two.", "The transition across r²SCAN+rVV10's least direct gap, at the zone-boundary point k = (0, 1, 0), is forbidden or nearly so: its Kane energy 2|p|²/m is under 0.01 eV. The first transition at that point whose mean Kane energy is 1 eV or more lies 2.81 eV higher.", "Direct absorption that is under 1 per μm, but can still matter in a thick piece, begins at the least direct gap of 3.05 eV.", "Some polarisation reaches 1 per μm at 3.53 eV, but from 3.59 to 4.38 eV none does, and only at 4.72 eV do they all. By axis, it is first reached at 4.72 eV along a, 3.53 eV along b and 4.39 eV along c. In between, the strongest absorption falls back to 0.61 per μm, at 4.02 eV.", "Up to 10 eV, the mean ε₂, smoothed by 0.1 eV, has a peak of 7.7 at 6.6 eV.", "The mean index rises by 0.0461 from 656 to 486 nm, for an Abbe number of 23.6, which doesn't count, since with phonons the crystal would absorb some of that light across its indirect gap.", "Sunlight (AM1.5G) offers 10.0 mA/cm² above the band gap of 2.24 eV, of which a film 500 nm thick on a mirror, with no reflection at its front, absorbs 0.3 by direct transitions. With only the radiative loss of a perfect absorber with that gap, a film's efficiency would be 0.5%. With so indirect a gap a real film also absorbs with a phonon's help, as silicon does, and could be far more efficient.", "Spin–orbit coupling, which is left out, narrows the least direct gap by 0.18 eV, and may move the onsets by as much.", "A weaker band lies below the main absorption, and the onset at 1 per μm may be either's."]}, "run_times": {"this_property": ["HSE06 single point with band energies, 2 runs (7 atoms, 105 k-points): 22 s (bands at 1 k-point) and 34 s (bands at 2 k-points) on 16 vCPUs (Intel Xeon).", "r²SCAN+rVV10 single point with independent-particle optics (7 atoms, 72 k-points, 36-point k-mesh for the optics, 79 bands, k·p interpolation between the k-points): 28 s on 4 vCPUs (Intel Xeon).", "r²SCAN+rVV10 single point with independent-particle optics (7 atoms, 72 k-points, 1 k-point for the optics, 19 empty bands): 27 s on 4 vCPUs (Intel Xeon).", "Together these used 19 vCPU-minutes."]}}